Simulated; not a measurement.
{"title": "The residual resistivity of HfN (rock salt) with W on sites of Hf, 2.9 for each 100 of all its sites, which is 6% of its Hf sites", "composition, at.%": {"Hf": 47.1, "N": 50.0, "W": 2.9}, "the perfect crystal": "HfN (rock salt), Fm-3m (225)", "series": ["The residual resistivity of HfN (rock salt) with W on sites of Hf", "The residual resistivity of HfN (rock salt) with defects, about 3 for each 100 of all the crystal's sites", "The residual resistivity of nitrides with W on sites of the other element, about 3 for each 100 of all the crystal's sites"], "method": "The Kubo–Greenwood formula, summed by our own script on the levels and velocities of plane-wave PAW DFT in VASP 6.6.1, in r²SCAN, PBEsol and LDA, all on structures that PBEsol relaxed at 520 eV on 2×2×2 k-points. Each method has one self-consistent run on each cell, on 8 other inequivalent k-points, at 400 eV, with a Gaussian smearing of 0.1 eV and the PBE PAW datasets N, Hf_pv and W. The runs have no spin, and no moments were tried. A periodic cell conducts perfectly by itself, so each one's conductivity, as a mean over directions, was summed with an added scattering rate η of 0.1 to 0.5 eV (a Lorentzian's half width), and fitted to 1/(ρ + aη) + cη. The result is the cells' mean ρ, and the extrapolation is our own. The atoms are at rest, so it leaves out phonons, as well as grain boundaries, surfaces, spin–orbit coupling and localisation beyond the cell.", "structures found by": "Three supercells of different shapes each had 104 Hf and 104 N sites. In each, 6 random Hf atoms were replaced by W. Each cell was shaken and relaxed on the learned potential PET-MAD, and PBEsol then relaxed its atoms and its cell. The disorder is frozen in, and wasn't annealed. We didn't calculate whether the crystal would hold so much, or would hold it in this form, so a real film may instead have other defects, clusters or a second phase.", "our tests": "We compared about 680 of our results with about 3 defects for each 100 sites, in PBEsol, with the dilute limit by another method and program, which they needn't match exactly. In hosts with ample carriers, about 530 defects with no spin gave a median of 0.99 times that limit, with four fifths between 0.78 and 1.22 times, and all between 0.3 and 2.5. Another 70 weak scatterers, whose limit is under 5 µΩ·cm, gave 0.8 to 2.3 times, and 34 that were run with spin 0.2 to 1.9. In semimetals and other hosts with few carriers, 46 gave 0.1 to 3.3 times. That leaves out the cases that we call unresolved and ten whose guests lay in another place, and no larger amount was compared. The functionals share these errors, so their spread is no bound on them.", "lab check": "This method narrowly passed its lab check on crystals. r²SCAN (or PBEsol, for three with moments) was off by a factor of 1.32 on average, where our limit for passing is 1.35, against the measured residual resistivities of 21 crystals with 2 to 26% of vacancies or solutes. It gave 0.6 to 1.3 times the measured value, but 3.5 times for one nitride whose perfect crystal is unstable. It put in the right order all ten pairs that differ only in amount, and whose measured values differ by over 20%. None had interstitials or exchanged atoms, and none was of NiAl, TiN, Ru, Mo, Rh or Ir.", "results": {"r²SCAN": {"the residual resistivity, in µΩ·cm": 23.0, "the same from each cell alone, µΩ·cm": [27.6, 20.6, 20.9], "the same from η of 0.2 to 0.6 eV, µΩ·cm": 26.6, "the same for the perfect crystal, which should give zero, µΩ·cm": 0.1, "states at the Fermi level, per eV and atom": 0.28, "the perfect crystal's states there": 0.28}, "PBEsol": {"the residual resistivity, in µΩ·cm": 21.2, "the same from each cell alone, µΩ·cm": [25.3, 19.8, 18.5], "the same from η of 0.2 to 0.6 eV, µΩ·cm": 24.4, "the same for the perfect crystal, which should give zero, µΩ·cm": 0.1, "states at the Fermi level, per eV and atom": 0.29, "the perfect crystal's states there": 0.29}, "LDA": {"the residual resistivity, in µΩ·cm": 21.0, "the same from each cell alone, µΩ·cm": [24.7, 19.8, 18.5], "the same from η of 0.2 to 0.6 eV, µΩ·cm": 24.2, "the same for the perfect crystal, which should give zero, µΩ·cm": 0.1, "states at the Fermi level, per eV and atom": 0.29, "the perfect crystal's states there": 0.29}}, "the methods' range, as % of their mean": 9, "the resistivity over the number of defects for each 100 of all the sites, µΩ·cm": {"r²SCAN": 8.0, "PBEsol": 7.3, "LDA": 7.3}, "each element's rough share of the states at the Fermi level within the atoms' spheres, in r²SCAN, %": {"Hf": 73, "N": 17, "W": 10}, "the relaxed cells, in PBEsol": {"density, g/cm³": 14.3, "the perfect crystal's density, g/cm³": 14.1, "swelling over the perfect crystal with as many sites, % by volume (unsure by 0.5 points or more)": -0.8, "the largest principal strain of any cell against the perfect crystal, at equal volumes, % (unsure by up to 2 points)": 0.2, "rms move of the atoms from their sites, Å": 0.03, "shortest and typical distance from an atom of the first element to the nearest of the second, Å": {"W–W": [3.28, 4.82], "W–Hf": [2.97, 3.03], "W–N": [2.19, 2.21], "Hf–Hf": [3.08, 3.13], "Hf–N": [2.18, 2.22], "N–N": [3.01, 3.13]}}, "the first cell": {"vectors, Å": [[6.732, -8.963, 6.725], [-11.187, -6.701, -0.006], [4.481, -6.722, -11.201]], "atoms, Å": [["N", -2.21, -17.91, -4.47], ["N", -2.24, -8.95, -8.96], ["N", 6.73, -15.67, -2.26], ["N", 8.99, -13.43, -2.26], ["N", 0.01, -17.95, -2.27], ["N", 2.26, -11.18, -6.71], ["N", 4.49, -8.95, -6.71], ["N", -4.46, -13.45, -6.7], ["N", 0.01, -15.69, -4.5], ["N", 2.25, -13.42, -4.47], ["N", 4.5, -11.19, -4.47], ["N", -4.46, -15.67, -4.5], ["N", 2.31, -15.67, -2.24], ["N", 4.49, -13.43, -2.23], ["N", 6.73, -11.21, -2.26], ["N", -2.2, -15.67, -2.25], ["N", -4.46, -8.95, -6.73], ["N", 4.5, -15.67, 0.0], ["N", 6.73, -13.43, 0.0], ["N", -2.2, -17.92, -0.01], ["N", -2.23, -11.19, -6.72], ["N", 0.0, -8.97, -6.71], ["N", 2.29, -6.72, -6.71], ["N", -6.72, -11.18, -6.73], ["N", -2.21, -13.45, -4.49], ["N", 0.01, -11.19, -4.47], ["N", 2.25, -8.95, -4.51], ["N", 4.47, -6.73, -4.49], ["N", -4.47, -11.18, -4.5], ["N", 0.01, -13.41, -2.23], ["N", 2.26, -11.25, -2.24], ["N", 4.48, -8.95, -2.24], ["N", -4.46, -13.43, -2.25], ["N", 0.01, -15.66, 0.02], ["N", 2.26, -13.43, 0.0], ["N", 4.49, -11.21, 0.0], ["N", -4.45, -15.66, 0.01], ["N", -4.46, -6.71, -4.5], ["N", 4.5, -13.44, 2.23], ["N", 6.73, -11.2, 2.24], ["N", -2.22, -15.66, 2.24], ["N", -2.21, -8.94, -4.49], ["N", 0.01, -6.72, -4.47], ["N", 2.24, -4.5, -4.49], ["N", -6.71, -8.94, -4.5], ["N", -2.2, -11.2, -2.24], ["N", -0.02, -8.94, -2.25], ["N", 2.26, -6.74, -2.26], ["N", -6.71, -11.2, -2.25], ["N", -2.21, -13.43, 0.02], ["N", 0.02, -11.2, -0.01], ["N", 2.26, -8.95, 0.0], ["N", 4.49, -6.72, 0.02], ["N", -4.47, -11.19, 0.03], ["N", 0.0, -13.43, 2.23], ["N", 2.26, -11.19, 2.23], ["N", 4.5, -8.94, 2.24], ["N", -4.47, -13.43, 2.23], ["N", -6.73, -6.71, -2.23], ["N", 2.25, -13.43, 4.49], ["N", 4.5, -11.19, 4.48], ["N", -4.47, -15.71, 4.49], ["N", -4.46, -8.95, -2.23], ["N", -2.22, -6.72, -2.26], ["N", 0.0, -4.48, -2.26], ["N", -8.94, -8.92, -2.24], ["N", -2.22, -8.95, 0.0], ["N", 0.01, -6.73, -0.01], ["N", 2.25, -4.48, 0.02], ["N", -6.71, -8.94, 0.02], ["N", -2.24, -11.2, 2.24], ["N", 0.01, -8.95, 2.23], ["N", 2.26, -6.71, 2.24], ["N", -6.7, -11.18, 2.23], ["N", -2.16, -13.42, 4.5], ["N", -0.01, -11.19, 4.48], ["N", 2.26, -8.94, 4.48], ["N", 4.54, -6.66, 4.48], ["N", -0.04, -17.96, -6.71], ["N", -6.73, -4.47, 0.0], ["N", 6.74, -17.91, -4.47], ["N", 8.99, -15.67, -4.47], ["N", 0.02, -20.14, -4.47], ["N", -4.48, -6.71, 0.0], ["N", -2.23, -4.48, 0.0], ["N", 0.0, -2.21, 0.01], ["N", -8.95, -6.71, 0.0], ["N", -4.48, -8.96, 2.25], ["N", -2.23, -6.72, 2.24], ["N", 0.01, -4.46, 2.24], ["N", -4.46, -15.65, -8.96], ["N", 2.25, -15.69, -6.7], ["N", 4.5, -13.43, -6.72], ["N", 6.68, -11.2, -6.72], ["N", -2.22, -15.6, -6.71], ["N", 2.24, -17.92, -4.48], ["N", 4.49, -15.67, -4.47], ["N", 6.75, -13.43, -4.47], ["N", -2.24, -13.45, -8.97], ["N", -0.01, -11.18, -8.97], ["N", 2.25, -8.95, -8.96], ["N", 4.43, -6.73, -8.98], ["N", -4.46, -11.13, -8.98], ["N", 0.0, -13.44, -6.7], ["Hf", 6.73, -13.42, -6.72], ["Hf", 2.23, -20.16, -4.48], ["Hf", 4.5, -17.91, -4.47], ["Hf", 6.74, -15.67, -4.53], ["Hf", 9.0, -13.42, -4.52], ["Hf", 0.04, -13.43, -8.96], ["Hf", 2.23, -11.19, -8.96], ["Hf", 4.51, -8.94, -8.96], ["Hf", -0.01, -15.66, -6.74], ["Hf", 2.25, -13.44, -6.71], ["Hf", 4.47, -11.2, -6.72], ["Hf", 0.0, -17.92, -4.5], ["Hf", 2.23, -15.68, -4.47], ["Hf", 4.49, -13.44, -4.47], ["Hf", 6.76, -11.2, -4.5], ["Hf", 0.06, -20.2, -2.22], ["Hf", 2.23, -17.85, -2.24], ["Hf", 4.55, -15.67, -2.22], ["Hf", 6.74, -13.46, -2.23], ["Hf", -2.24, -11.2, -8.96], ["Hf", 0.01, -8.93, -8.95], ["Hf", 2.19, -6.71, -8.94], ["Hf", -4.42, -15.69, -6.75], ["Hf", -2.25, -13.41, -6.74], ["Hf", 0.02, -11.21, -6.73], ["Hf", 2.22, -8.93, -6.75], ["Hf", 4.53, -6.72, -6.75], ["Hf", -2.21, -15.69, -4.49], ["Hf", 0.02, -13.46, -4.45], ["Hf", 2.24, -11.17, -4.46], ["Hf", 4.47, -8.96, -4.47], ["Hf", -2.2, -17.89, -2.22], ["Hf", 2.24, -13.49, -2.24], ["Hf", 4.48, -11.18, -2.23], ["Hf", 0.04, -17.89, -0.03], ["Hf", 2.22, -15.68, -0.01], ["Hf", 4.51, -13.45, 0.0], ["Hf", 6.73, -11.17, -0.01], ["Hf", -4.47, -11.2, -6.75], ["Hf", -2.23, -8.95, -6.73], ["Hf", 2.22, -4.5, -6.73], ["Hf", -4.45, -13.43, -4.44], ["Hf", -2.22, -11.19, -4.48], ["Hf", 0.03, -8.93, -4.48], ["Hf", 2.22, -6.73, -4.49], ["Hf", -4.45, -15.67, -2.24], ["Hf", -2.22, -13.44, -2.24], ["Hf", 0.05, -11.14, -2.23], ["Hf", 4.48, -6.73, -2.23], ["Hf", -2.21, -15.67, -0.01], ["Hf", 0.02, -13.44, -0.02], ["Hf", 2.25, -11.17, -0.02], ["Hf", 4.49, -8.97, -0.01], ["Hf", -2.23, -17.91, 2.23], ["Hf", 0.02, -15.67, 2.28], ["Hf", 2.26, -13.45, 2.24], ["Hf", 4.5, -11.2, 2.23], ["Hf", -6.71, -11.19, -4.48], ["Hf", -4.47, -8.94, -4.49], ["Hf", -2.21, -6.71, -4.5], ["Hf", 0.01, -4.5, -4.5], ["Hf", -4.47, -11.18, -2.24], ["Hf", -2.25, -8.96, -2.25], ["Hf", 0.03, -6.73, -2.21], ["Hf", 2.24, -4.46, -2.24], ["Hf", -4.46, -13.44, -0.04], ["Hf", -2.22, -11.19, 0.0], ["Hf", 0.03, -8.96, -0.02], ["Hf", 2.25, -6.72, -0.01], ["Hf", -4.46, -15.64, 2.27], ["Hf", -2.25, -13.42, 2.27], ["Hf", 0.02, -11.19, 2.24], ["Hf", 2.26, -8.94, 2.28], ["Hf", 4.5, -6.7, 2.28], ["Hf", -2.25, -15.63, 4.46], ["Hf", 0.04, -13.43, 4.48], ["Hf", 2.25, -11.19, 4.48], ["Hf", 4.5, -8.96, 4.48], ["Hf", -6.7, -8.95, -2.24], ["Hf", -4.47, -6.71, -2.25], ["Hf", -2.25, -4.47, -2.25], ["Hf", 0.01, -2.26, -2.23], ["Hf", -6.71, -11.18, -0.03], ["Hf", -4.47, -8.95, 0.02], ["Hf", -2.23, -6.71, -0.01], ["Hf", 0.02, -4.48, -0.01], ["Hf", -4.49, -11.21, 2.29], ["Hf", -2.25, -8.96, 2.25], ["Hf", 0.01, -6.71, 2.22], ["Hf", 2.27, -4.51, 2.27], ["Hf", -2.24, -11.21, 4.48], ["Hf", 0.02, -8.95, 4.48], ["Hf", -8.95, -8.94, 0.01], ["Hf", -6.73, -6.7, 0.0], ["Hf", -4.47, -4.48, 0.0], ["Hf", -2.24, -2.24, 0.01], ["Hf", -4.44, -15.63, 6.71], ["Hf", -6.71, -8.96, 2.27], ["W", -2.28, -17.82, -6.72], ["W", -4.51, -13.37, -8.95], ["W", 0.05, -15.69, -2.25], ["W", 0.04, -6.72, -6.72], ["W", 2.21, -9.01, -2.28], ["W", -4.38, -13.49, 4.49]]}, "run_times": ["relaxations with the learned potential PET-MAD, and not DFT, 4 runs (208 atoms): 17 to 35 s each on 4 vCPUs (AMD EPYC, Intel Xeon).", "PBEsol relaxation, in VASP, 4 runs (208 atoms): 1,002 to 6,151 s each on 32 vCPUs (AMD EPYC, Intel Xeon).", "r²SCAN single point with optical matrix elements, in VASP, 6 runs (208 atoms): 1,180 to 3,107 s each on 32 vCPUs (AMD EPYC, Intel Xeon).", "PBEsol single point with optical matrix elements, in VASP, 6 runs (208 atoms): 1,221 to 1,855 s each on 32 vCPUs (AMD EPYC, Intel Xeon).", "LDA single point with optical matrix elements, in VASP, 6 runs (208 atoms): 1,172 to 2,125 s each on 32 vCPUs (AMD EPYC, Intel Xeon)."]}